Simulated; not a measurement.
{"formula": "FrYbCdTe3", "space_group": "Cmcm", "property": "magnetic ground state among collinear orders", "method": {"name": "r²SCAN+rVV10", "program": "dft", "known_error": "On compounds of Ce, Yb and the actinides in our tests, it told rightly whether a magnet has a net moment or is an antiferromagnet in 29 of 41, and gave moments to 30 of 43 that have no magnetic order."}, "notes": ["The moments are spins alone, and a site's is that within a sphere whose radius is about 0.4 of its atom's shortest bond.", "The values with spin–orbit coupling rest on a further run, with no atom moved and the spins started along c. All the others leave it out.", "Nearly all the compounds of Fr from which the hull is built are copies of like elements' compounds, so a missing competing phase is likelier than usual.", "r²SCAN binds trivalent Yb too weakly, by about 0.6 eV for each Yb atom beyond its usual error, and divalent YbCl₂ by 0.4, in our tests against measurement. It also puts Yb's filled 4f levels too high, which narrows the gap of a compound of divalent Yb or closes it.", "r²SCAN+rVV10 can give a metal moments that are too large, or that the real one lacks, and can choose the wrong order."], "caution": "Some of these results are doubtful; see the notes after them.", "values": {"magnetic_order": "antiferromagnetic", "kind_of_order_is_decided_in_this_method": true, "net_moment_μB_per_formula_unit": 0.0, "site_moments_μB": {"Yb": [0.52, -0.52]}, "with_spin_orbit": {"sizes_of_spin_moments_μB": {"Yb": 0.41}}, "without_it_on_the_same_k_points": {"sizes_of_spin_moments_μB": {"Yb": 0.51}}, "list_of_orders": [{"order": "the ground state's order (spins opposed in all of the Yb–Yb pairs at 4.45 Å, half at 5.87 Å and half at 8.87 Å)", "energy_meV_per_magnetic_atom": -4.7}, {"order": "spins opposed in all of the Yb–Yb pairs at 4.45 Å, all at 5.87 Å and half at 8.87 Å", "energy_meV_per_magnetic_atom": -3.8}, {"order": "spins opposed in all of the Yb–Yb pairs at 4.45 Å, none at 5.87 Å and half at 8.87 Å", "energy_meV_per_magnetic_atom": -3.7}, {"order": "spins opposed in none of the Yb–Yb pairs at 4.45 Å, all at 5.87 Å and none at 8.87 Å", "energy_meV_per_magnetic_atom": -2.9}, {"order": "parallel spins", "energy_meV_per_magnetic_atom": 0}]}, "structure": {"cell": {"a": 4.473, "b": 17.136, "c": 11.713}, "sites": [["Fr", "4c", 0, 0.2519, 0.25], ["Yb", "4a", 0, 0, 0], ["Cd", "4c", 0, 0.541, 0.25], ["Te", "4c", 0, 0.9373, 0.25], ["Te", "8f", 0, 0.3784, 0.5432]], "relaxed_in": "r²SCAN+rVV10", "starting_structure": "a guess, made by putting other elements into another crystal's structure, with its cell estimated from like compounds, by learned potentials and a fit to DFT's volumes"}, "ground_state": {"method": "r²SCAN+rVV10", "program": "dft", "energy_above_hull_meV_per_atom": 16}, "notes_on_the_results": {"notes": ["By their coarse meshes of k-points, the list's energies can be several meV off.", "Spins are opposed in all of the Yb–Yb pairs at 4.47 Å and in half at 5.86 Å. The spins form (111) layers 2.0 Å apart, two up and two down.", "This is the lowest state found from ten collinear starts. The list's distances and energies, per Yb, are from rougher runs with fewer k-points, on the structure relaxed from parallel spins. With the two compared states relaxed and with the full k-points, this state lies 5.0 meV per Yb below parallel spins. The list leaves out further states, from −2.4 up.", "With an open 4f shell on Yb, the crystal may really have a gap: in our tests r²SCAN left none in NaYbS₂, to which HSE06 gave 2.2 eV.", "Spin–orbit coupling takes the ground state's density of states at the Fermi level from 0.67 to 0.80 per eV per atom."]}}